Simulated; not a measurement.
{"formula": "PaIBr", "space_group": "C2/m", "property": "a calculation that gave no result", "of": {"calculation": "a fit to the energies of spin orders", "settings": {"transition": "Néel"}}, "method": {"name": "a fit to the energies of spin orders, for the crystal as relaxed in r²SCAN+rVV10", "program": "The DFT code for the ground state"}, "notes": ["The remaining notes are on the crystal's structure and ground state.", "Few compounds of Pa have been made, so a missing competing phase is likelier than usual.", "A partly filled 5f shell has several states in r²SCAN, and a calculation can end in one that is up to 0.1 eV per atom above the lowest, with another gap and another ranking of the magnetic orders.", "r²SCAN puts the filled 5f levels of protactinium too high and the empty ones too low, so the real gap may be much wider than r²SCAN's, as it was by 1.5 to 2 eV in our tests of three dioxides.", "r²SCAN+rVV10 can choose the wrong magnetic order, or give one to a crystal that really has none."], "caution": "The crystal's structure or ground state is in some doubt; see the notes after the results.", "structure": {"cell": {"a": 16.551, "b": 3.732, "c": 6.456, "beta": 110.54}, "sites": [["Pa", "4i", 0.25, 0, 0.2396], ["I", "4i", 0.3958, 0, 0.7147], ["Br", "4i", 0.1158, 0, 0.7949]], "relaxed_in": "r²SCAN+rVV10", "starting_structure": "a calculated one from the Alexandria database"}, "ground_state": {"method": "r²SCAN+rVV10", "program": "dft", "energy_above_hull_meV_per_atom": 66, "magnetic_order": "antiferromagnetic"}, "notes_on_the_results": {"notes": ["The calculation in r²SCAN+rVV10 gave no ordering temperature. The couplings were to be fitted to the energies of collinear orders. 19 runs were made, in cells of up to 24 atoms, of which 10 are left out, for moments that changed their sizes or directions. The k-meshes have 24 to 60 points. That leaves too few to fix the couplings, so there are no values. Spins that turn over or change size with their order don't follow a Heisenberg model.", "The remaining notes are on the crystal's structure and ground state.", "The crystal's relaxation began in space group P-1 with 6 atoms in the primitive cell, and ended within 0.03 Å of the higher symmetry of space group C2/m.", "The ground state's moments on protactinium are the spins alone, without the orbital moments that spin–orbit coupling brings. The real moments on protactinium, and their order, may be quite different, or they may vanish."]}, "run_times": {"this_calculation": ["r²SCAN+rVV10 single point, 28 runs (spin-polarised): from 9 s (12 atoms, 60 k-points) to 89 s (24 atoms, 32 k-points) on 16 vCPUs, summing to 14 min."]}}